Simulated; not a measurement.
{"formula": "Cu7Mn11O24", "space_group": "P1", "property": "relaxed structure and formation energy", "method": {"name": "r²SCAN+U (U = 3 eV on Cu and 1.7 eV on Mn)", "program": "dft", "known_error": "On oxides, oxysalts and halides of mono- and divalent Cu in our tests, each left out of the fit of its elements' energies, it missed measured formation enthalpies by 0.02 eV per atom on average. Its competing phases and elements may have used any of our builds. Put on one zero, their energies agreed within 0.13 meV per atom in nine of ten, but about one magnetic run in fifty ended in another state."}, "notes": ["The hull is built from a list of measured and predicted phases of these elements, in the same method. Most of those were relaxed by a learned potential and then loosely by DFT, which in a few left the potential's cell as it was.", "The energies of the metals with a U, and of O₂, F₂ and Cl₂, each have a shift that is fitted to measured formation enthalpies.", "A label such as Cu1 counts that element's sites, in the structure's order.", "The formation energy is relative to Cu's fitted energy, Mn's fitted energy and O₂'s fitted energy.", "r²SCAN+U can choose the wrong magnetic order, or give one to a crystal that really has none."], "caution": "Some of these results are doubtful; see the notes after them.", "structure": {"cell": {"a": 5.997, "b": 8.201, "c": 10.128, "alpha": 66.09, "beta": 75.98, "gamma": 90.16}, "sites": [["Cu", "1a", 0, 0, 0], ["Cu", "1a", 0.0918, 0.9643, 0.322], ["Cu", "1a", 0.2372, 0.3697, 0.9985], ["Cu", "1a", 0.4189, 0.2934, 0.6667], ["Cu", "1a", 0.6031, 0.7087, 0.3342], ["Cu", "1a", 0.7651, 0.6298, 0.9952], ["Cu", "1a", 0.9113, 0.0482, 0.6671], ["Mn", "1a", 0.0192, 0.5079, 0.4927], ["Mn", "1a", 0.1679, 0.6702, 0.6658], ["Mn", "1a", 0.1892, 0.6716, 0.1577], ["Mn", "1a", 0.3323, 0.8335, 0.8325], ["Mn", "1a", 0.3461, 0.3405, 0.3262], ["Mn", "1a", 0.498, 1.0035, 0.4991], ["Mn", "1a", 0.5027, 1.0025, -0.0011], ["Mn", "1a", 0.6677, 0.6676, 0.6657], ["Mn", "1a", 0.6623, 0.1666, 0.1648], ["Mn", "1a", 0.8314, 0.3328, 0.8337], ["Mn", "1a", 0.8471, 0.338, 0.3245], ["O", "1a", 0.0134, 0.7335, 0.5096], ["O", "1a", 0.0376, 0.2786, 0.4695], ["O", "1a", 0.0527, 0.7607, -0.0081], ["O", "1a", 0.1605, 0.4387, 0.6581], ["O", "1a", 0.1912, 0.4318, 0.1732], ["O", "1a", 0.1761, 0.8962, 0.6787], ["O", "1a", 0.1992, 0.9139, 0.139], ["O", "1a", 0.339, 0.5759, 0.3161], ["O", "1a", 0.3243, 0.6066, 0.8204], ["O", "1a", 0.361, 0.0617, 0.837], ["O", "1a", 0.3717, 0.1051, 0.3253], ["O", "1a", 0.4786, 0.7634, 0.9986], ["O", "1a", 0.4758, 0.7529, 0.5237], ["O", "1a", 0.5001, 0.2471, 0.4834], ["O", "1a", 0.5077, 0.2298, 0.0071], ["O", "1a", 0.6248, 0.9005, 0.6736], ["O", "1a", 0.6518, 0.3969, 0.1846], ["O", "1a", 0.6442, 0.9425, 0.1588], ["O", "1a", 0.6896, 0.4314, 0.6685], ["O", "1a", 0.8042, 0.0853, 0.8583], ["O", "1a", 0.8201, 0.1061, 0.32], ["O", "1a", 0.8616, 0.5854, 0.8058], ["O", "1a", 0.8942, 0.5827, 0.316], ["O", "1a", 0.9462, 0.2407, 1.0089]], "relaxed_in": "r²SCAN+U (U = 3 eV on Cu and 1.7 eV on Mn)", "before_relaxation": {"source": "a calculated one from the Materials Project", "space_group": "P1", "cell": {"a": 6.064, "b": 8.356, "c": 10.368, "alpha": 66.24, "beta": 74.95, "gamma": 89.8}, "sites": [["Cu", "1a", 0, 0, 0], ["Cu", "1a", 0.0831, 0.9575, 0.33], ["Cu", "1a", 0.2428, 0.3738, 0.9995], ["Cu", "1a", 0.4133, 0.2876, 0.6704], ["Cu", "1a", 0.5859, 0.7113, 0.3294], ["Cu", "1a", 0.757, 0.6275, 0.9998], ["Cu", "1a", 0.9104, 0.0404, 0.6709], ["Mn", "1a", 0.0014, 0.4998, 0.5], ["Mn", "1a", 0.1642, 0.6667, 0.6663], ["Mn", "1a", 0.172, 0.6664, 0.1662], ["Mn", "1a", 0.3279, 0.8316, 0.8349], ["Mn", "1a", 0.3326, 0.3335, 0.3326], ["Mn", "1a", 0.4935, 0.9997, 0.4999], ["Mn", "1a", 0.4998, 0.9997, 0.0001], ["Mn", "1a", 0.6631, 0.666, 0.6671], ["Mn", "1a", 0.6659, 0.1669, 0.1653], ["Mn", "1a", 0.8307, 0.3327, 0.8341], ["Mn", "1a", 0.8329, 0.3324, 0.3332], ["O", "1a", 0.0013, 0.7321, 0.5121], ["O", "1a", 0.0113, 0.2681, 0.4827], ["O", "1a", 0.0315, 0.7542, 0.0013], ["O", "1a", 0.1481, 0.4305, 0.6629], ["O", "1a", 0.1741, 0.4233, 0.179], ["O", "1a", 0.1754, 0.8999, 0.6735], ["O", "1a", 0.1868, 0.9109, 0.1505], ["O", "1a", 0.3203, 0.5715, 0.3279], ["O", "1a", 0.3263, 0.6017, 0.8203], ["O", "1a", 0.3344, 0.0617, 0.8474], ["O", "1a", 0.3552, 0.0966, 0.3309], ["O", "1a", 0.4827, 0.7621, 0.9978], ["O", "1a", 0.4846, 0.7534, 0.5161], ["O", "1a", 0.4908, 0.2418, 0.4887], ["O", "1a", 0.5121, 0.235, 0.0051], ["O", "1a", 0.6348, 0.9027, 0.6686], ["O", "1a", 0.6536, 0.3972, 0.1844], ["O", "1a", 0.6656, 0.9373, 0.1526], ["O", "1a", 0.6811, 0.4273, 0.6721], ["O", "1a", 0.8113, 0.0881, 0.8498], ["O", "1a", 0.8151, 0.0977, 0.3269], ["O", "1a", 0.8448, 0.5819, 0.8153], ["O", "1a", 0.8582, 0.5713, 0.3341], ["O", "1a", 0.9682, 0.2457, 0.9998]]}}, "values": {"formation_energy_eV_per_atom": -1.579, "energy_above_hull_meV_per_atom": 24, "band_gap_eV": 0.0, "states_at_fermi_level_per_eV_per_atom": 0.06, "unenhanced_sommerfeld_coefficient_mJ_per_K2_per_mol_of_atoms": 0.14, "density_g_per_cm3": 5.42, "volume_Å3_per_atom": 10.45, "magnetic_order": "ferrimagnetic", "kind_of_order_is_decided_in_this_method": false, "net_moment_μB_per_formula_unit": 36.0, "dimensions_of_bonding": 3, "is_polar": true, "nearest_neighbours_Å": {"Mn–O": 1.87, "Cu–O": 1.94}, "neighbours": {"Cu1": "6 O at 1.98 to 2.29 Å [CuO₆ octahedron, uneven bonds, angles 77 to 103°]", "Cu2, Cu5 and Cu6": "4 O at 1.98 to 2.06 Å [CuO₄ tetrahedron, angles 102 to 119°]", "Cu3": "4 O (2 at 1.99 and 2 at 2.00 Å) [CuO₄ tetrahedron, angles 104 to 115°]", "Cu4": "4 O at 1.94 to 1.99 Å [CuO₄ tetrahedron, angles 107 to 115°]", "Cu7": "4 O at 2.02 to 2.08 Å [CuO₄ tetrahedron, angles 102 to 116°]", "Mn1, Mn6, Mn8, Mn10 and Mn11": "6 O at 1.92 to 2.21 Å [MnO₆ octahedron, uneven bonds, angles 79 to 102°]", "Mn2, Mn3, Mn4, Mn5, Mn7 and Mn9": "6 O at 1.87 to 1.98 Å [MnO₆ octahedron, angles 81 to 98°]", "O1, O4, O6, O9, O14, O19 and O21": "3 Mn (2 at 1.91 to 1.94 and 1 at 2.18 to 2.21 Å) and 1 Cu at 1.95 to 2.02 Å", "O2, O11, O12, O13, O16, O17, O22 and O23": "3 Mn at 1.94 to 1.99 Å and 1 Cu at 2.04 to 2.08 Å", "O3, O7, O20 and O24": "2 Mn at 1.92 to 1.94 Å and 2 Cu at 1.98 to 2.04 Å", "O5, O8 and O15": "3 Mn (2 at 1.89 to 1.93 and 1 at 2.17 Å) and 1 Cu at 1.99 to 2.01 Å", "O10 and O18": "2 Mn at 1.87 to 1.92 Å and 2 Cu (1 at 1.94 to 1.98 and 1 at 2.25 to 2.29 Å)"}, "shortest_distances_of_other_pairs_Å": {"Mn–Mn": 2.86, "Cu–Mn": 2.9, "Cu–Cu": 3.34}, "lowest_mixture_of_other_formulas": [{"formula": "Mn2O3", "space_group": "Pbca", "share_of_atoms": 0.357, "formation_energy_eV_per_atom": -2.018, "structure_is_from": "the Materials Project"}, {"formula": "CuO", "space_group": "C2/c", "share_of_atoms": 0.333, "formation_energy_eV_per_atom": -0.813, "structure_is_from": "the Materials Project"}, {"formula": "Mn5O8", "space_group": "C2/m", "share_of_atoms": 0.309, "formation_energy_eV_per_atom": -1.976, "structure_is_from": "the Materials Project"}], "energy_above_that_mixture_meV_per_atom": 24}, "notes_on_the_results": {"notes": ["DFT reaches this structure both by itself and after a learned potential has taken the relaxation's first steps. No distortion of lower symmetry was looked for, except any that an order of spins or orbitals brings, so the crystal may be unstable against one.", "The states at the Fermi level are averaged over about 0.1 eV. Its bands overlap so little that this average may be what gives it most of them, so they and the Sommerfeld coefficient are only rough.", "Through its 4 to 6 O, each Cu shares edges with 0 to 6 Mn, and corners with 1 to 6 Cu (Cu–O–Cu 112 to 116°) and 0 to 11 Mn. Through its 6 O, each Mn shares edges with 0 to 2 Cu and 4 to 6 Mn, and corners with 6 Cu.", "No other structure of this formula was found to lie lower.", "Occupations of the d shells' natural orbitals, out of 1 for each spin, with U = 3 eV on Cu and 1.7 eV on Mn: Cu1, majority 1.00 × 3, 0.99 × 2 and minority 1.00 × 2, 0.99, 0.98, 0.38; Cu2, majority 0.99 × 2, 0.98 × 3 and minority 0.99, 0.98, 0.96, 0.94, 0.92; Cu3, majority 0.99 × 2, 0.98 × 3 and minority 0.98 × 2, 0.95, 0.93 × 2; Cu4, majority 1.00 × 2, 0.99 × 3 and minority 0.99 × 2, 0.97 × 2, 0.53. Other sites are left out.", "The electrons with a U may settle in several states, and this is the lowest that a search found in this cell.", "Any gap is under 0.05 eV, as the valence and conduction bands touch or nearly do. They are at most 0.04 eV apart.", "The crystal comes out as a metal with its U, which suits insulators: a U favours moments, and an order of charges or orbitals that would open a gap can be missed."]}, "run_times": {"relaxation_and_ground_state": ["The learned potential PET-OMat, first guess at the structure, which DFT may not use (42 atoms): 13 s on 4 vCPUs (Intel Xeon).", "r²SCAN+U single point, 2 runs (42 atoms, 36 k-points, spin-polarised): 19 to 22 s each on one H100 GPU.", "r²SCAN+U search for the lowest filling of the orbitals, 2 runs (42 atoms, 8 k-points, spin-polarised, light settings): 23 to 47 s each on one H100 GPU.", "r²SCAN+U search for the lowest filling of the orbitals (42 atoms, 8 k-points, spin-polarised, light settings): 62 s on 4 vCPUs (AMD EPYC 9R45).", "r²SCAN+U single point, 10 runs (42 atoms, spin-polarised): from 47 s (18 k-points, light settings) to 7.4 min (36 k-points) on 4 vCPUs, summing to 36 min.", "r²SCAN+U single point, 2 runs (42 atoms, spin-polarised): 5 s (36 k-points) and 13 s (210 k-points) on one H100 GPU.", "r²SCAN+U single point, 5 runs (42 atoms, spin-polarised): from 25 s (18 k-points, light settings) to 2.2 min (36 k-points) on 16 vCPUs, summing to 6.4 min.", "r²SCAN+U relaxation, 3 runs (42 atoms, spin-polarised): from 2.6 min (45 k-points, 9 steps) to 8.8 min (210 k-points, 5 steps) on 16 vCPUs (AMD EPYC), summing to 18 min.", "r²SCAN+U single point, 19 runs (spin-polarised): from 63 s to 5.8 min (both of those: 42 atoms, 80 k-points, light settings) on 16 vCPUs, summing to 39 min.", "r²SCAN+U single point with band energies, 3 runs (42 atoms, 210 k-points, spin-polarised): from 5.1 min (bands at 44 k-points) to 12 min (bands at 158 k-points) on 16 vCPUs, summing to 29 min.", "r²SCAN+U single point with band energies (42 atoms, 210 k-points, bands at 7 k-points, spin-polarised): 11 s on one H100 GPU.", "Together these used 27 vCPU-hours and 2.4 min of an H100."]}}